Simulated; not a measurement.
{"formula": "YPt3O6", "space_group": "Cmmm", "property": "electric field gradients and quadrupole couplings", "method": {"name": "r²SCAN", "program": "dft", "known_error": "In our tests on 74 crystals, none a known magnet or with a U, 83 quadrupole couplings lay typically 10% from the measured ones, but small ones can be far off, and in four salts with nearly degenerate d orbitals Fe's Mössbauer splittings were mostly 1.6 to 3 times too large."}, "notes": ["The gradients are for atoms at rest. Vzz is the tensor's principal value of largest size. A coupling is the size of eQVzz/h, for the isotope's tabulated quadrupole moment Q (Stone, IAEA, INDC(NDS)-0833, 2021). A site's number counts its element's sites in the structure's order.", "Spin–orbit coupling is left out, which can move the gradients at and beside Pt. In our tests it moved some heavy elements' by next to nothing, and Bi's in Bi₂Se₃ by over half.", "The gradients are those of the magnetic state, whose order, uneven filling of the orbitals or slight distortion can give a site a gradient or an asymmetry that the structure's symmetry forbids. Where it makes a site's atoms differ, the largest is given. An NQR line leaves out the hyperfine field of that order, which would split it.", "The remaining notes are on the crystal's structure and ground state.", "Without a U, r²SCAN can turn an insulating oxide or halide with moments into a metal.", "r²SCAN can give a metal moments that are too large, or that the real one lacks, and can choose the wrong order."], "caution": "Some of these results are doubtful; see the notes after them.", "structure": {"cell": {"a": 7.041, "b": 10.041, "c": 3.477}, "sites": [["Y", "2a", 0, 0, 0], ["Pt", "2b", 0.5, 0, 0], ["Pt", "4f", 0.25, 0.25, 0.5], ["O", "4j", 0, 0.1505, 0.5], ["O", "8p", 0.2107, 0.3683, 0]], "relaxed_in": "r²SCAN", "starting_structure": "a calculated one from the Alexandria database"}, "values": {"sites": {"Y": {"Vzz_1e21_V_per_m2": -6.98, "asymmetry": 0.6}, "Pt1": {"Vzz_1e21_V_per_m2": null}, "Pt2": {"Vzz_1e21_V_per_m2": null}, "O1": {"Vzz_1e21_V_per_m2": -11.9, "asymmetry": 0.72, "Vzz_axis": "along c", "isotope": "17O", "quadrupole_coupling_size_MHz": 7.35, "highest_NQR_line_MHz": 2.03}, "O2": {"Vzz_1e21_V_per_m2": -12.0, "asymmetry": 0.55, "Vzz_axis": "at 79° to its shortest bond (to Pt)", "isotope": "17O", "quadrupole_coupling_size_MHz": 7.41, "highest_NQR_line_MHz": 2.11}}}, "ground_state": {"method": "r²SCAN", "program": "dft", "energy_above_hull_meV_per_atom": 107, "magnetic_order": "ferromagnetic", "kind_of_order_is_decided_in_this_method": false}, "notes_on_the_results": {"notes": ["In 10²¹ V/m², Vzz comes out as +12.8 (asymmetry 0.72) at Pt1 and +3.21 (asymmetry 0.85) at Pt2. That isn't given as a value, since it's what is left of large parts that cancel, on which our codes have disagreed.", "By Löwdin's projections, O1's p orbital along the axis of Vzz holds 1.82 electrons, and the two across it 1.58 each on average; O2's p orbital along the axis of Vzz holds 1.81 electrons, and the two across it 1.55 each on average. These counts move charge from anions to cations, so they compare only between sites with like neighbours, and to about 0.03 electron. In our tests such counts followed large changes of a gradient, but not always those of about 10%.", "At Y, a coarser mesh of k-points may change the gradient by up to a quarter, or by 0.04 × 10²¹ V/m² where it is small.", "Where the asymmetry is near 1, Vzz's sign and axis say little."]}, "run_times": {"this_property": ["r²SCAN single point with electric field gradients, 2 runs (10 atoms, spin-polarised): 79 s (1,458 k-points) and 2.4 min (3,072 k-points) on 16 vCPUs (Intel Xeon).", "r²SCAN single point (10 atoms, 686 k-points, spin-polarised): 55 s on 16 vCPUs (Intel Xeon).", "Together these used 73 vCPU-minutes."]}}